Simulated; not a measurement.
{"title": "Selective deposition: RuO₄ [ruthenium tetroxide] on a layer of the inhibitor PhNMe₂ [N,N-dimethylaniline] on bare Ru(0001)", "layer": {"each_molecule_binds_by": "PhNMe₂ → C₈H₁₀N* + ½ H₂", "molecules_in_the_full_cell": 3, "molecules_per_nm2": 1.9, "note": "The layer is taken as given here, whether or not it would form and last at a process's temperature."}, "notation": "A star marks what is bound to the surface, and an inhibitor's group is written as its formula in square brackets.", "series": [{"series": "Selective deposition: RuO₄ [ruthenium tetroxide] on a layer of PhNMe₂ [N,N-dimethylaniline] on each surface", "what_changes": "the surface"}, {"series": "Selective deposition: each precursor on a layer of PhNMe₂ [N,N-dimethylaniline] on bare Ru(0001)", "what_changes": "the precursor"}, {"series": "Selective deposition: RuO₄ [ruthenium tetroxide] on a layer of each inhibitor on bare Ru(0001)", "what_changes": "the inhibitor"}], "method": {"slab": "The slab was cut from the bulk crystal, with 4 atomic layers. The lowest 2 are held at the bulk's places. Its pattern was then repeated in a wider cell. Learned potentials proposed the layer's packing. For this record DFT relaxed all but the 50 held atoms of the slab's 157 (Ru₁₀₀C₂₄H₃₀N₃), in a periodic cell of 13.49 by 13.49 Å at 120° (1.57 nm²) that is 25 Å high. Those atoms and that height are the full layer's.", "dft": "Plane-wave PAW DFT, with a cutoff of 540 eV (around which the plane waves fade out), a 2×2 mesh of k-points shifted from Γ by 0.5 and 0.5 of a step, Gaussian smearing of 0.2 eV and a dipole correction. Each gas is one molecule in a box, at the same cutoff. Structures were converged on r²SCAN+rVV10's own forces, to 0.05 eV/Å, or at worst 0.1, unless a doubt says otherwise, by our optimiser, in which a learned potential only chooses the next point. Each energy is then a single point with a search for lower electronic states, magnetic ones included. The values in optB88-vdW and rev-vdW-DF2 are such single points on r²SCAN+rVV10's structures, and not those methods' own minima or saddles.", "search": "The structures were proposed by the potential PET-MAD (PET-MAD-S 1.6, learned from r²SCAN without spin), with D3(BJ) added. For binding, the whole precursor was dropped on the layer from up to 32 starts, and the lowest were briefly annealed with the layer. A reaction's own start counts as bound too, unless the potential's way in to it has a hump that would hinder it. A lower start behind such a hump is noted, or listed as a reaction if it binds by over 1.8 eV. Each search's energies count from the lowest, in DFT, of a few forms of the layer alone, among them any lower one that it had itself made. These reactions were searched, unless a note says otherwise: the sort that is fastest on the clean face and up to two others, at the roomiest places that the layer leaves, and the likeliest of a few sorts of attack on the inhibitor. For each, the precursor was lowered into the layer from up to 32 starts, held with its bonds half made, and annealed. The lowest structures were climbed to saddles, or scanned along those bonds. Where the top was low, the precursor was also drawn back out by stages, to look for a higher point on its way in. DFT then converged the best path's top and its products, but didn't follow the path between them. A saddle has a negative curvature in DFT along the reacting bonds, and may have soft unstable motions besides. Where none was reached, the top is a structure that springs held, without the springs' energy, which can lie above or below the true saddle. Where the way in has a top too, the values are for the one whose free energy at 500 K is estimated to be higher, and each rate takes whichever is higher by its own method and temperature. A second learned potential also annealed some of the best structures, and its structure is used where DFT found that clearly lower. A lower pose or path, or another reaction altogether, may exist.", "warnings": "The optimiser's points go through the program's interface for dynamics, which can warn of a trajectory's energy whenever the search jumps to an unrelated structure. A real change of electronic state at a given structure shows against its single point, and is then listed as a doubt.", "states": "All of these are r²SCAN+rVV10's, unless a key names another method. An atom's number is its place in the cell, and a bonded neighbour is any atom within about 1.3 times the sum of the covalent radii, which at a saddle can be a mere contact. Energies count from the surface before the step, with any arriving gas far away. Atoms' moments are Hirshfeld's. The dipole is the whole cell's, and is positive where its positive end is on top. The room above a site is the mean distance to the inhibitors' nearest heavy atom from points 1.5, 3 and 4.5 Å above it, each counted up to 6 Å. Positions are those of the precursor and the atoms that hold it, with the vacuum along +z.", "rates": "Rates are by transition-state theory, from each named method's energies on r²SCAN+rVV10's structures, with a value for each temperature. The spread is the range of the methods' logarithms. rev-vdW-DF2 and optB88-vdW are close kin, so their agreement shows little. Gases are ideal, with their translation, rigid rotation, symmetry number and spin. Vibrations from the clean face are r²SCAN+rVV10's harmonic ones for the same sort of state without the inhibitor, so they leave out any entropy that crowding takes. Estimated vibrations come from a rule of ours, which turns a gas's rigid motions into soft vibrations and is fitted to calculated ones, so their prefactors are only typical ones. On 919 calculated states, most of them outside that fit, it misses the free energy's thermal part by 12% on average (about 13-fold in a rate at 280 °C), and by far more with bulky ligands, so it's shifted to match a like calculated state where there is one. Every site is taken to cover 0.2 nm², to match the calculated one, to ignore its neighbours and to trap each molecule that strikes it while it's empty. Desorption follows from that by detailed balance. “At once” marks a constant over kT/h, about 10¹³ s⁻¹, where this theory fails and no spread is given. A reaction's rate is how fast an unreacted site is converted for good, if that were its only reaction. A product can fall back until its by-product leaves, or until a further step uses it up, which is assumed to take a second. Only the time that a site spends unreacted is counted, so a rate can exceed that step's. A reaction with no barrier, whose product lies below the bound molecule, is taken straight from the gas, with no wait as that molecule, so its rate is an upper limit. The rate includes the wait for a molecule, so it can't exceed the collisions, and methods that all reach that limit may still differ on the barrier. Tunnelling, other conformers and a weakly bound molecule's free gliding are left out, so the spread isn't the whole error. These are single steps on an ideal face, and not rates of growth."}, "known_errors": ["This method's transition states missed our check against measurements: r²SCAN+rVV10 put 18 of 19, mostly of small molecules on silicon and metals, lower against the gas than experiments do, and was off by 0.38 eV on average (76% of their mean size, or 3.7 decades in a rate at 250 °C), and rev-vdW-DF2 by 0.30 eV (59%). A second check judged r²SCAN+rVV10's mean errors by pass marks that we fixed beforehand. Its measurements are mostly of small molecules, and its desorptions mostly of weakly bound ones, near 200 K. The 55 free-energy barriers to desorption from metals were 22% off, mostly too high, which passes, but is no better than guessing one value for all (rev-vdW-DF2 was 30% off, mostly too low, and misses). Without Au and Ag r²SCAN+rVV10's error is 32%, which would miss. The 31 on bare oxides and graphite were 18% off, which passes (rev-vdW-DF2 was 29% off, and misses). The 20 prefactors of desorption were 1.5 decades off, mostly too high, which only just passes, but is no better than guessing one value for all. The 16 free-energy barriers to a first reaction on metals were 26% off, mostly too low, which misses (rev-vdW-DF2 was 26% off, mostly too low, and misses). The 14 free-energy barriers to a layer's decomposition on metals were 51% off, mostly too high, which misses, and is no better than guessing one value for all (rev-vdW-DF2 was 50% off, and misses). The worst was four times too high, in a perfect layer that left its fragments no free site, and 3 more layers gave no value. The 10 chances that a precursor reacts at a collision were 4.2 decades off, too high in 8, which misses, and is no better than guessing one value for all (rev-vdW-DF2 was 4.0 decades off, too high in 8, and misses). About half of those references are our estimates from the dose that saturates a face, whereas the calculation is for its best site. The 12 chances that H₂ or CH₄ reacts at a collision with a metal were 1.6 decades off, too high in 12, which passes (rev-vdW-DF2 was 1.0 decades off, too high in 10, and passes). The 43 full layers' densities were 27% off, which misses. On metals the outcome was right for 42 of 43 molecules that react on heating, and 18 of 27 that leave whole, which misses. Another 5 of its slowest cases hadn't ended. No rate was checked for a precursor of Mo, Ru or Hf, on a native oxide, or for any precursor on a layer.", "The layer is one packing in a small periodic cell, on an ideal slab, and a missing molecule repeats in every cell. A real layer has a range of gaps, and boundaries and dirt, and can spread aside to make room. A co-reactant can also change it, as by hydrolysing a silane's remaining ligands. So these numbers don't say whether a real film grows. No barrier in a layer has been checked against a measurement.", "Forty cases on layers were searched again, from another seed and with twice the effort. In r²SCAN+rVV10, 76 bound states moved by 0.06 eV on average (5% of the binding), and three were lower by 0.2 to 0.9 eV. 126 reactions' tops moved by 0.15 eV (13% of their mean distance from the gas's level): 12 were lower by 0.2 to 1.3 eV, and 14 higher by 0.2 to 1.0. So the fastest rate at 250 °C moved over a hundredfold on 17 of 75 faces. Both searches share their potentials and their rules for sites, and can miss the same path.", "Outside the rates, energies are electronic ones, extrapolated to no smearing, with no zero-point, thermal or entropy terms and no spin–orbit coupling. They hold for this slab and coverage, and the slab's size wasn't varied for this case.", "These are calculated steps on ideal slabs, and no forecast of whether or where a film grows, even where the methods agree. A rule that we built on such steps called 22 of 50 published cases of selective deposition rightly (44%), where always saying “no selectivity” gets 25."], "on_the_full_layer": {"the_layer_alone": {"room_above_the_roomiest_site_Å": 3.2, "work_function_eV": 2.98, "dipole_e_Å": 1.86}, "binding": {"value": {"quantity": "adsorption energy of the whole precursor, which is negative where it binds", "eV": {"r²SCAN+rVV10": -2.67, "optB88-vdW": -2.31, "rev-vdW-DF2": -2.14}, "agreement": "The slab's 3 methods with dispersion agree on the sign, and span 0.53 eV, or 20% of r²SCAN+rVV10's value."}, "held_by": "bonding of its O to the face's Ru", "shortest_distances_Å": {"its O to the face's Ru": 1.97}, "height_of_its_Ru_above_the_undisturbed_layer's_highest_heavy_atom_Å": 0.4, "bader_charge_of_the_bound_molecule_e": -1.22, "notes": ["In optB88-vdW the atoms' moments differ much from r²SCAN+rVV10's in the bound precursor.", "In rev-vdW-DF2 the atoms' moments differ much from r²SCAN+rVV10's in the bound precursor."]}, "reactions": [{"sort": "scission of its Ru–O bond", "equation": "RuO₄ → RuO₃* + O*, where the product has changes beyond this equation (1 more O parted from the Ru)"}], "not_searched": ["No further reaction was searched, since in the learned potential the precursor reacts freely with the face itself."], "rates": {"celsius": [150, 250, 350], "gas_pressure_Pa": 10, "log10_collisions_with_a_site_per_second": [4.3, 4.3, 4.2], "the_whole_molecule": {"vibrations": "estimated", "entropy_of_adsorption_J_per_mol_K_at_250_C_and_1_bar": -185, "desorption": {"log10_prefactor_per_second_at_250_C": 17.7, "arrhenius_activation_energy_eV_at_250_C": {"r²SCAN+rVV10": 2.65, "rev-vdW-DF2": 2.12, "optB88-vdW": 2.29}, "log10_rate_constant_per_second": {"r²SCAN+rVV10": [-13.9, -7.9, -3.8], "rev-vdW-DF2": [-7.5, -2.7, 0.6], "optB88-vdW": [-9.6, -4.4, -0.8], "spread": [6.4, 5.2, 4.4]}}, "log10_share_of_sites_taken_if_it_did_not_react": {"r²SCAN+rVV10": [0.0, 0.0, 0.0], "rev-vdW-DF2": [0.0, 0.0, 0.0], "optB88-vdW": [0.0, 0.0, 0.0], "spread": [0.0, 0.0, 0.0]}}, "reactions": [{"equation": "RuO₄ → RuO₃* + O*, where the product has changes beyond this equation (1 more O parted from the Ru)"}]}}, "on_the_layer_with_one_molecule_missing": {"the_layer_alone": {"room_above_the_roomiest_site_Å": 5.1, "work_function_eV": 3.38, "dipole_e_Å": 1.54}, "binding": {"value": {"quantity": "adsorption energy of the whole precursor, which is negative where it binds", "eV": {"r²SCAN+rVV10": -4.78, "optB88-vdW": -4.25, "rev-vdW-DF2": -4.16}, "agreement": "The slab's 3 methods with dispersion agree on the sign, and span 0.62 eV, or 13% of r²SCAN+rVV10's value."}, "held_by": "bonding of its O to the face's Ru", "shortest_distances_Å": {"its O to the face's Ru": 1.95}, "height_of_its_Ru_above_the_undisturbed_layer's_highest_heavy_atom_Å": -0.5, "bader_charge_of_the_bound_molecule_e": -1.51}, "reactions": [{"sort": "scission of its Ru–O bond", "equation": "RuO₄ → RuO₃* + O*", "outcome": "DFT converged a saddle. On the way in between the inhibitors, the potential found no hump that lay above both its own top of the reaction and a level 1.1 eV under the gas. That top lies below the bound precursor, so no barrier from there was found.", "doubts": ["Some of these results are doubtful; see the notes after them."], "values": [{"quantity": "energy of the saddle, from the layer and the gas apart", "eV": {"r²SCAN+rVV10": -5.65, "optB88-vdW": -4.99, "rev-vdW-DF2": -4.92}, "agreement": "The slab's 3 methods with dispersion agree on the sign, and span 0.73 eV, or 13% of r²SCAN+rVV10's value."}, {"quantity": "that top less the same reaction's on the clean face, each from its own reactants apart, in its own cell and at its own best site, which needn't be the same one", "eV": {"r²SCAN+rVV10": -0.39, "optB88-vdW": -0.43, "rev-vdW-DF2": -0.38}, "agreement": "The slab's 3 methods with dispersion agree on the sign, and span 0.05 eV, or 13% of r²SCAN+rVV10's value."}, {"quantity": "reaction energy with all the products on the surface, from the layer and the gas apart", "eV": {"r²SCAN+rVV10": -5.82, "optB88-vdW": -5.14, "rev-vdW-DF2": -5.04}, "agreement": "The slab's 3 methods with dispersion agree on the sign, and span 0.78 eV, or 13% of r²SCAN+rVV10's value."}], "notes": ["In optB88-vdW the atoms' moments differ much from r²SCAN+rVV10's in the reaction's top and the products on the surface.", "In rev-vdW-DF2 the atoms' moments differ much from r²SCAN+rVV10's in the reaction's top and the products on the surface."], "states": [{"state": "the reaction's top", "energy_eV": -5.65, "lengths_Å": {"Ru139–O143": 2.38, "O143–Ru87": 2.04}, "height_of_its_Ru_above_the_undisturbed_layer's_highest_heavy_atom_Å": -1.1, "bonded_neighbours_Å": {"Ru87": "O143 2.04, O140 2.06, 10 Ru at 2.58 to 2.90", "Ru139": "O141 1.69, O142 2.01, O140 2.03, O143 2.38, Ru82 2.38, Ru87 2.90, Ru86 2.92", "O143": "Ru87 2.04, Ru86 2.04, Ru91 2.06, Ru139 2.38"}, "bader_charges_e": {"Ru87": 0.42, "Ru139": 1.33, "O143": -0.96}, "moments_muB": {"cell": 0.71, "Ru87": 0.0, "Ru139": 0.52, "O143": 0.0}, "work_function_eV": 3.76, "dipole_e_Å": 1.19}, {"state": "the products on the surface", "energy_eV": -5.82, "lengths_Å": {"Ru139–O143": 3.04, "O143–Ru87": 2.03}, "height_of_its_Ru_above_the_undisturbed_layer's_highest_heavy_atom_Å": -1.1, "bonded_neighbours_Å": {"Ru87": "O143 2.03, O140 2.09, 9 Ru at 2.56 to 2.83", "Ru139": "O141 1.70, O140 1.94, O142 1.94, Ru82 2.35", "O143": "Ru91 1.94, Ru86 2.03, Ru87 2.03"}, "bader_charges_e": {"Ru87": 0.43, "Ru139": 1.33, "O143": -0.91}, "moments_muB": {"cell": 0.68, "Ru87": -0.03, "Ru139": 0.55, "O143": 0.0}, "work_function_eV": 3.72, "dipole_e_Å": 1.22}], "notes_on_the_results": {"doubts": ["Its saddle wasn't followed down to the reactants and the products."]}}, {"sort": "the reaction of a pose as DFT relaxed it", "equation": "RuO₄ → its products* (Ru–O parted)", "outcome": "A pose that the learned potential had reached from the gas, with springs keeping the precursor whole, reacted as DFT relaxed it. No barrier before that pose was searched for.", "values": [{"quantity": "reaction energy with all the products on the surface, from the layer and the gas apart", "eV": {"r²SCAN+rVV10": -6.22, "optB88-vdW": -5.47, "rev-vdW-DF2": -5.45}, "agreement": "The slab's 3 methods with dispersion agree on the sign, and span 0.77 eV, or 12% of r²SCAN+rVV10's value."}], "states": [{"state": "the products on the surface", "energy_eV": -6.22, "height_of_its_Ru_above_the_undisturbed_layer's_highest_heavy_atom_Å": -1.0, "bonded_neighbours_Å": {"Ru139": "O140 1.69, O141 1.83, O143 1.84, Ru86 2.54, Ru90 2.72, Ru95 2.97"}, "bader_charges_e": {"Ru139": 1.45}, "work_function_eV": 3.79, "dipole_e_Å": 1.16}], "positions_Å": {"the products on the surface": "Ru86 -4.05 5.40 12.35; Ru87 -6.82 5.42 12.36; Ru90 -1.30 5.42 12.38; Ru91 -5.41 7.88 12.34; Ru95 -2.69 7.82 12.36; Ru139 -2.88 5.82 14.56; O140 -3.75 4.89 15.67; O141 -1.09 5.55 14.35; O142 -5.46 6.27 13.49; O143 -2.97 7.64 14.32"}}], "not_searched": ["No further reaction was searched, since in the learned potential the precursor reacts freely with the face itself."], "note_on_the_rates": "The bound precursor hardly leaves at these temperatures, so its metal is taken up however slowly it then reacts.", "rates": {"celsius": [150, 250, 350], "gas_pressure_Pa": 10, "log10_collisions_with_a_site_per_second": [4.3, 4.3, 4.2], "the_whole_molecule": {"vibrations": "estimated", "entropy_of_adsorption_J_per_mol_K_at_250_C_and_1_bar": -185, "desorption": {"log10_prefactor_per_second_at_250_C": 17.7, "arrhenius_activation_energy_eV_at_250_C": {"r²SCAN+rVV10": 4.77, "rev-vdW-DF2": 4.14, "optB88-vdW": 4.23}, "log10_rate_constant_per_second": {"r²SCAN+rVV10": [-39.1, -28.2, -20.8], "rev-vdW-DF2": [-31.6, -22.2, -15.8], "optB88-vdW": [-32.7, -23.0, -16.5], "spread": [7.5, 6.0, 5.0]}}, "log10_share_of_sites_taken_if_it_did_not_react": {"r²SCAN+rVV10": [0.0, 0.0, 0.0], "rev-vdW-DF2": [0.0, 0.0, 0.0], "optB88-vdW": [0.0, 0.0, 0.0], "spread": [0.0, 0.0, 0.0]}}, "reactions": [{"equation": "RuO₄ → RuO₃* + O*", "vibrations": "from the clean face and estimated", "over_its_transition_state_from_the_bound_molecule": {"log10_rate_constant_per_second": {"r²SCAN+rVV10": ["at once", "at once", "at once"], "rev-vdW-DF2": ["at once", "at once", "at once"], "optB88-vdW": ["at once", "at once", "at once"]}}, "log10_rate_per_site_per_second_if_it_were_the_only_reaction": {"r²SCAN+rVV10": [4.3, 4.3, 4.2], "rev-vdW-DF2": [4.3, 4.3, 4.2], "optB88-vdW": [4.3, 4.3, 4.2], "spread": [0.0, 0.0, 0.0]}}, {"equation": "RuO₄ → its products* (Ru–O parted)", "note": "No barrier was found on the path to its product, so its rate is an upper limit.", "vibrations": "estimated", "log10_chance_that_a_colliding_molecule_reacts_before_it_leaves": {"r²SCAN+rVV10": [0.0, 0.0, 0.0], "rev-vdW-DF2": [0.0, 0.0, 0.0], "optB88-vdW": [0.0, 0.0, 0.0], "spread": [0.0, 0.0, 0.0]}, "log10_rate_per_site_per_second_if_it_were_the_only_reaction": {"r²SCAN+rVV10": [4.3, 4.3, 4.2], "rev-vdW-DF2": [4.3, 4.3, 4.2], "optB88-vdW": [4.3, 4.3, 4.2], "spread": [0.0, 0.0, 0.0]}}]}}, "run_times": ["annealing of the layer with the learned potential PET-MAD and D3(BJ), 2 runs (138 to 157 atoms): 305 to 439 s each on 16 vCPUs (AMD EPYC, Intel Xeon).", "search for the precursor's poses on the layer with the learned potential PET-MAD and D3(BJ), 2 runs (143 to 162 atoms): 782 to 1,084 s each on 16 vCPUs (AMD EPYC).", "search for the precursor's reaction in the layer with the learned potential PET-MAD and D3(BJ), 2 runs (143 to 162 atoms): 1,810 to 3,915 s each on 16 vCPUs (AMD EPYC, Intel Xeon).", "r²SCAN+rVV10 relaxation of a molecule in the DFT code, with the learned potential PET-MAD choosing the steps (5 atoms): 27 s on 8 vCPUs (AMD EPYC).", "r²SCAN+rVV10 single point of a molecule in the DFT code, with a search for lower electronic states (5 atoms): 35 s on 8 vCPUs (AMD EPYC).", "r²SCAN+rVV10 relaxation, with the learned potential PET-MAD choosing the steps, 10 runs (138 to 162 atoms): 87 to 2,492 s each on 16 vCPUs (AMD EPYC, Intel Xeon).", "anneals by molecular dynamics, and relaxations with a learned potential, and not DFT, 4 runs (143 to 162 atoms): 142 to 187 s each on one shared H100.", "r²SCAN+rVV10 single point, with a search for lower electronic states, 9 runs (138 to 162 atoms): 1,913 to 5,238 s each on 16 vCPUs (AMD EPYC, Intel Xeon).", "r²SCAN+rVV10 relaxation, with the learned potential PET-MAD choosing the steps, 2 runs (143 to 162 atoms): 741 to 964 s each on 32 vCPUs (Intel Xeon).", "r²SCAN+rVV10 single point, with a search for lower electronic states, 2 runs (143 to 162 atoms): 504 to 1,400 s each on 32 vCPUs (AMD EPYC, Intel Xeon).", "r²SCAN+rVV10 search for a saddle in the DFT code, with the learned potential PET-MAD choosing the steps, 2 runs (143 to 162 atoms): 407 to 2,799 s each on 16 vCPUs (AMD EPYC).", "rev-vdW-DF2 single point, with a search for lower electronic states, 5 runs (138 to 162 atoms): 1,497 to 1,881 s each on 16 vCPUs (Intel Xeon).", "optB88-vdW single point, with a search for lower electronic states, 5 runs (138 to 162 atoms): 964 to 1,437 s each on 16 vCPUs (AMD EPYC, Intel Xeon).", "rev-vdW-DF2 single point of a molecule in the DFT code, with a search for lower electronic states (5 atoms): 14 s on 8 vCPUs (AMD EPYC).", "optB88-vdW single point of a molecule in the DFT code, with a search for lower electronic states (5 atoms): 13 s on 8 vCPUs (AMD EPYC).", "rev-vdW-DF2 single point, with a search for lower electronic states, 4 runs (143 to 162 atoms): 229 to 772 s each on 32 vCPUs (AMD EPYC, Intel Xeon).", "optB88-vdW single point, with a search for lower electronic states, 4 runs (143 to 162 atoms): 331 to 405 s each on 32 vCPUs (AMD EPYC)."]}